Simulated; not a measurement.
{"formula": "C8H6MoO3", "space_group": "P2_1/c", "property": "electric field gradients and quadrupole couplings", "method": {"name": "r²SCAN+rVV10", "program": "dft", "known_error": "In our tests on 74 crystals, 83 quadrupole couplings of various elements lay typically 10% from the measured ones, and within 25% four times in five, though small ones can be far off."}, "notes": ["The gradients are for atoms at rest. Vzz is the tensor's principal value of largest size. A coupling is the size of eQVzz/h, for the isotope's tabulated quadrupole moment Q (Stone, IAEA, INDC(NDS)-0833, 2021). A site's number counts its element's sites in the structure's order.", "Our tests had no ²H. Where water or a CH₃, NH₃ or NH₄ group turns, a measured coupling is an average, and can be far smaller.", "The remaining notes are on the crystal's structure and ground state.", "In a crystal of molecules, the gap in r²SCAN+rVV10 was typically 35 to 45% narrower than by G₀W₀ in our tests."], "structure": {"cell": {"a": 10.948, "b": 7.496, "c": 11.315, "beta": 118.12}, "sites": [["Mo", "4e", 0.2363, 0.006, 0.2329], ["H", "4e", 0.1723, 0.6071, 0.1714], ["H", "4e", 0.1967, 0.6977, 0.4842], ["H", "4e", 0.2293, 0.008, 0.3808], ["H", "4e", 0.3885, 0.6837, 0.4103], ["H", "4e", 0.4288, 0.4992, 0.609], ["H", "4e", 0.4522, 0.0736, 0.6279], ["C", "4e", 0.0509, 0.5136, 0.7189], ["C", "4e", 0.1429, 0.1951, 0.0976], ["C", "4e", 0.2546, 0.6997, 0.1891], ["C", "4e", 0.2669, 0.6962, 0.5905], ["C", "4e", 0.3114, 0.2192, 0.3432], ["C", "4e", 0.3687, 0.7592, 0.8155], ["C", "4e", 0.3898, 0.591, 0.6563], ["C", "4e", 0.4527, 0.6307, 0.7954], ["O", "4e", 0.0563, 0.0288, 0.7859], ["O", "4e", 0.0897, 0.1914, 0.5216], ["O", "4e", 0.3573, 0.1574, 0.9112]], "relaxed_in": "r²SCAN+rVV10", "starting_structure": "a measured one from the Crystallography Open Database"}, "values": {"sites": {"Mo": {"Vzz_1e21_V_per_m2": 2.51, "asymmetry": 0.77, "isotope": "95Mo", "quadrupole_coupling_size_MHz": 1.33, "highest_NQR_line_MHz": 0.367}, "H1": {"Vzz_1e21_V_per_m2": 2.92, "asymmetry": 0.04, "isotope": "2H", "quadrupole_coupling_size_MHz": 0.202, "highest_NQR_line_MHz": 0.153}, "H2": {"Vzz_1e21_V_per_m2": 2.95, "asymmetry": 0.05, "isotope": "2H", "quadrupole_coupling_size_MHz": 0.204, "highest_NQR_line_MHz": 0.156}, "H3": {"Vzz_1e21_V_per_m2": 1.05, "asymmetry": 0.07, "isotope": "2H", "quadrupole_coupling_size_MHz": 0.072, "highest_NQR_line_MHz": 0.056}, "H4": {"Vzz_1e21_V_per_m2": 2.97, "asymmetry": 0.04, "isotope": "2H", "quadrupole_coupling_size_MHz": 0.205, "highest_NQR_line_MHz": 0.156}, "H5": {"Vzz_1e21_V_per_m2": 2.97, "asymmetry": 0.05, "isotope": "2H", "quadrupole_coupling_size_MHz": 0.205, "highest_NQR_line_MHz": 0.157}, "H6": {"Vzz_1e21_V_per_m2": 2.93, "asymmetry": 0.05, "isotope": "2H", "quadrupole_coupling_size_MHz": 0.203, "highest_NQR_line_MHz": 0.155}, "C1": {"Vzz_1e21_V_per_m2": -6.32, "asymmetry": 0.1}, "C2": {"Vzz_1e21_V_per_m2": -6.35, "asymmetry": 0.09}, "C3": {"Vzz_1e21_V_per_m2": 2.81, "asymmetry": 0.34}, "C4": {"Vzz_1e21_V_per_m2": 2.39, "asymmetry": 0.29}, "C5": {"Vzz_1e21_V_per_m2": -6.22, "asymmetry": 0.12}, "C6": {"Vzz_1e21_V_per_m2": 2.72, "asymmetry": 0.26}, "C7": {"Vzz_1e21_V_per_m2": 2.42, "asymmetry": 0.43}, "C8": {"Vzz_1e21_V_per_m2": 2.52, "asymmetry": 0.2}, "O1": {"Vzz_1e21_V_per_m2": 0.7, "asymmetry": 0.39, "Vzz_axis": "at 86° to its shortest bond (to C)", "isotope": "17O", "quadrupole_coupling_size_MHz": 0.432, "highest_NQR_line_MHz": 0.126}, "O2": {"Vzz_1e21_V_per_m2": 1.51, "asymmetry": 0.24, "Vzz_axis": "at 89° to its shortest bond (to C)", "isotope": "17O", "quadrupole_coupling_size_MHz": 0.936, "highest_NQR_line_MHz": 0.278}, "O3": {"Vzz_1e21_V_per_m2": -0.62, "asymmetry": 0.14, "Vzz_axis": "at 87° to its shortest bond (to C)", "isotope": "17O", "quadrupole_coupling_size_MHz": 0.383, "highest_NQR_line_MHz": 0.114}}}, "ground_state": {"method": "r²SCAN+rVV10", "program": "dft", "energy_above_hull_meV_per_atom": 342, "magnetic_order": "none"}, "notes_on_the_results": {"notes": ["By Löwdin's projections, O1's p orbital along the axis of Vzz holds 1.50 electrons, and the two across it 1.54 each on average; O2's p orbital along the axis of Vzz holds 1.48 electrons, and the two across it 1.55 each on average; O3's p orbital along the axis of Vzz holds 1.53 electrons, and the two across it 1.54 each on average. These counts move charge from anions to cations, so they compare only between sites with like neighbours, and to about 0.03 electron. In our tests an imbalance of under 0.2 electron followed the gradient poorly.", "The remaining notes are on the crystal's structure and ground state.", "Its volume ends 6% smaller than in the measured structure from which it began. The calculation leaves out thermal and zero-point expansion."]}, "run_times": {"this_property": ["r²SCAN+rVV10 single point with electric field gradients (72 atoms, 48 k-points): 32 s on 16 vCPUs (AMD EPYC).", "r²SCAN+rVV10 single point (72 atoms, 48 k-points): 25 s on 16 vCPUs (AMD EPYC).", "Together these used 15 vCPU-minutes."]}}